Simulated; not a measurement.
{"step": "CH3CCHCCH3* → CH3CCHCCH2* + H*", "face": "RhAl(110)", "about": "Part of a network of reactions for the thermal atomic layer deposition of RhAl on itself. The slab was cut from the crystal at rev-vdW-DF2's lattice (a = 2.990 Å), and is 6.4 Å thick, with its lowest 50% of atoms held and Al and Rh outermost. In rev-vdW-DF2 it had the lowest surface energy of 8 endings of 5 low-index faces that aren't polar, each in its smallest cell, at chemical potentials midway between those of the film's equilibria with its two neighbouring solids. In rev-vdW-DF2's tests of this slab with Cl, CO and an adatom, a finer k-mesh than the energies' moved an energy of adsorption by up to 0.04 eV (2.3%), a wider cell (where the site was the same) by 0.009 eV (0.5%), and more held layers by 0.06 eV (3.7%), where the percentages are of those energies' mean size.", "method": "Plane-wave PAW DFT in our DFT code. rev-vdW-DF2 made the structures and vibrations, from starts that learned potentials proposed, and r²SCAN+rVV10, optB88-vdW and RPBE are single points on those structures. optB88-vdW is close kin to rev-vdW-DF2, so their agreement shows little, and RPBE has no dispersion, so it binds large fragments too weakly. A star marks what is adsorbed. Each fragment is alone in its cell on a clean face, where a film that grows is crowded and rough. Energies are electronic, with no zero-point energy unless they say so. The slab is Al32Rh32, with its lowest 32 atoms held, in a cell of 1.01 nm² by 22.5 Å, with a dipole correction. Its k-mesh is 2×2 shifted for structures and 3×3 for energies, which are extrapolated from a Gaussian smearing of 0.2 eV. Each energy had a search for lower electronic states. rev-vdW-DF2's also tested for a magnet, and the other methods have spin only where it found one. Wavenumbers are with the slab held still, so by the reduced mass the stretch of a bond to one of its atoms is too low, by up to about half where that atom is much the lighter. Reactants and products are each at their lowest found, and apart, from runs that aren't among those timed here. Atoms count as bonded within 1.22 times the sum of their covalent radii plus 0.1 Å, and hollows of different stacking aren't told apart.", "search": "The learned potential PET-MAD began 18 scans and 40 guesses with the bonds half made, and refined the lowest, which it also tried at 24 other places. Another learned potential climbed from 32 copies of the lowest tops. DFT tried 4 of the lowest paths, and a lower one may exist. Moves between sites and conformers are taken to be faster than the step. One calculator jumped between all these structures, which is the likely cause of any warning on its trajectory's energy.", "known_errors": ["Against 15 barriers of small molecules on Ru, Rh, Ir and NiAl, derived from measurements (three are those of functionals that match molecular beams, one of them RPBE), the mean absolute error was 0.41 eV (46% of the mean size) in rev-vdW-DF2, 0.50 (55%) in r²SCAN+rVV10, 0.35 (39%) in optB88-vdW and 0.16 (18%) in RPBE. On average rev-vdW-DF2 put the 7 from the gas 0.56 eV (77%) too low, the 5 splittings on the surface 0.29 eV (31%) too low and the 3 recombinations 0.28 eV (22%) too high. In rev-vdW-DF2, 29 differences between them of over 0.2 eV (0.87 on average) were 58% off, and 86% had the right sign. So rev-vdW-DF2 missed our pass mark (0.2 eV and 25%, with differences under 50% off and 85% right in sign). RPBE met it. Trends between faces are barely tested. No measured case had a halogen, a precursor or a large ligand, or was on Mo or a silicide.", "A random 162 steps were searched again on PET-MAD alone, about three times as hard and from another seed. In rev-vdW-DF2 its top was over 0.1 eV lower (about 14% of a typical barrier) in 24, and that much higher in 11. Only 10 of the lower ones were converged saddles that lead to the products, and those were at most 0.5 eV lower.", "As a test of the program alone, VASP made r²SCAN+rVV10 single points on the same structures for 1099 steps of smaller fragments without spin. Its barriers differed from our DFT code's by a mean 0.004 eV (0.6% of their mean size), and by at most 0.03."], "outcome": "The top is a saddle that was converged on DFT's forces, with a negative curvature along its mode. DFT relaxations from its two sides gave the structures before and after it. Those could stop at 0.05 eV/Å, so either may be a shelf and no true minimum.", "top_above_the_reactants_eV": {"rev-vdW-DF2": 0.34, "r²SCAN+rVV10": 0.2, "optB88-vdW": 0.42, "RPBE": 0.79, "range": "0.59 eV, 135% of their mean size (0.22 eV without RPBE)"}, "reaction_energy_eV": {"rev-vdW-DF2": -0.25, "r²SCAN+rVV10": -0.39, "optB88-vdW": -0.18, "RPBE": 0.22, "range": "0.61 eV, 235% of their mean size (0.21 eV without RPBE)", "signs": "differ, but only by RPBE's"}, "rates": {"about": "By transition-state theory, at kT/h over the highest in free energy of the top and the two sides, with no tunnelling, diffusion or count of equivalent paths. Where two fragments meet, a constant is per site, and is to be multiplied by both coverages. The adsorbate's atoms vibrate harmonically on a rigid slab, with imaginary modes and those under 50 cm⁻¹ raised to that, which understates the entropy of what is loosely bound.", "°C": [200, 300, 400], "forward": {"rev-vdW-DF2_zero_point_change_to_the_top_eV": -0.14, "rev-vdW-DF2_prefactor_over_the_top_at_300_°C_per_s": "1.5e+11", "log10_rate_constant_per_s": {"rev-vdW-DF2": [9.1, 9.5, 9.7], "r²SCAN+rVV10": [10.6, 10.7, 10.8], "optB88-vdW": [8.2, 8.7, 9.1], "RPBE": [4.3, 5.5, 6.4], "range": [6.3, 5.2, 4.4], "range_without_RPBE": [2.4, 2.0, 1.7]}}, "backward": {"rev-vdW-DF2_zero_point_change_to_the_top_eV": 0.01, "rev-vdW-DF2_prefactor_over_the_top_at_300_°C_per_s": "9.0e+12", "log10_rate_constant_per_s": {"rev-vdW-DF2": [6.5, 7.7, 8.5], "r²SCAN+rVV10": [6.5, 7.7, 8.5], "optB88-vdW": [6.3, 7.5, 8.4], "RPBE": [6.7, 7.8, 8.6], "range": [0.4, 0.3, 0.2], "range_without_RPBE": [0.2, 0.2, 0.1]}}}, "in_rev-vdW-DF2": {"apart": {"CH3CCHCCH3*": "C to 1 Rh (×2)", "CH3CCHCCH2*": "C to 1 Rh (×2); C to 1 Al and 1 Rh (×2); H to 1 Rh", "H*": "H to 1 Al and 2 Rh"}, "along_the_path": {"before": {"eV_against_the_top_on_the_structures_mesh": -0.29, "parting_C1–H3_Å": 1.15, "bonded": "H to 1 Rh (×2); C to 1 Al and 1 Rh (×2); C to 1 Rh"}, "top": {"eV_against_the_top_on_the_structures_mesh": 0.0, "parting_C1–H3_Å": 1.6, "bonded": "C to 1 Rh (×2); H to 1 Rh (×2); C to 1 Al and 2 Rh; C to 1 Al and 1 Rh"}, "after": {"eV_against_the_top_on_the_structures_mesh": -0.42, "parting_C1–H3_Å": 2.5, "bonded": "C to 1 Rh (×2); H to 1 Al and 2 Rh; C to 1 Al and 2 Rh; C to 1 Al and 1 Rh; H to 1 Rh"}}, "at_the_top": {"bonds_to_the_slab_Å": {"C1–Rh(s)": [2.27], "H3–Rh(s)": [1.64], "C5–Al(s)": [1.98], "C5–Rh(s)": [2.47, 2.53], "C6–Rh(s)": [2.23], "C8–Al(s)": [2.01], "C8–Rh(s)": [2.32], "H12–Rh(s)": [2.0]}, "own_bonds_Å": {"C1–C5": 1.45, "C5–C6": 1.44, "C6–C8": 1.42, "C8–C9": 1.51}, "bader_charge_e": -1.49, "bader_charges_e": {"C1": -0.1, "C5": -0.65, "C6": -0.09, "C8": -0.67, "C9": -0.01}, "work_function_eV": {"clean": 5.05, "with_it": 4.28}, "d_band_centre_of_the_bonded_atoms_when_clean_eV": -1.61, "largest_move_of_a_slab_atom_Å": 0.27, "wavenumbers_cm-1": "791i 116 151 205 215 250 297 348 365 382 417 490 529 566 842 883 937 981 1005 1058 1081 1155 1231 1236 1320 1380 1389 1431 1433 1815 2522 2908 2916 2939 2967 3043", "structure_Å": "C1 0.00 0.00 2.16; H2 0.53 -0.51 2.98; H3 1.44 0.11 1.46; H4 -0.18 1.05 2.39; C5 -1.09 -0.74 1.55; C6 -1.37 -2.07 2.01; H7 -0.74 -2.46 2.84; C8 -2.48 -2.85 1.61; C9 -2.73 -4.10 2.43; H10 -1.87 -4.36 3.08; H11 -3.64 -3.98 3.04; H12 -2.96 -5.05 1.84; Rh(s) 0.71 -0.07 0.00; Al(s) -2.14 0.07 0.07; Rh(s) -0.93 -2.65 -0.10; Al(s) -3.77 -2.36 0.14; Rh(s) -2.76 -4.97 -0.14"}}, "run_times": ["a search for a fragment's poses with the learned potential PET-MAD (76 atoms): 1,088 s on 16 vCPUs (Intel Xeon).", "a search for a step's saddles with the learned potential PET-MAD (76 atoms): 500 s on 16 vCPUs (AMD EPYC).", "rev-vdW-DF2 search for a saddle and its ends in our DFT code, with the learned potential PET-MAD choosing the steps, 2 runs (76 atoms): 195 to 567 s each on 16 vCPUs (AMD EPYC).", "rev-vdW-DF2 relaxation of a slab in our DFT code (64 atoms): 21 s on 16 vCPUs (AMD EPYC).", "rev-vdW-DF2 single point on a slab in our DFT code, with a search for lower electronic states, 3 runs (64 to 76 atoms): 12 to 224 s each on 16 vCPUs (AMD EPYC, Intel Xeon).", "r²SCAN+rVV10 single point on a slab in our DFT code, with a search for lower electronic states, 2 runs (64 to 76 atoms): 55 to 77 s each on 16 vCPUs (AMD EPYC).", "optB88-vdW single point on a slab in our DFT code, with a search for lower electronic states, 2 runs (64 to 76 atoms): 19 to 73 s each on 16 vCPUs (AMD EPYC, Intel Xeon).", "RPBE single point on a slab in our DFT code, with a search for lower electronic states, 2 runs (64 to 76 atoms): 16 to 22 s each on 16 vCPUs (AMD EPYC).", "searches for saddles and their ends with a learned potential, and not DFT (76 atoms): 21 s on one shared H100.", "rev-vdW-DF2 force constants of an adsorbate by finite differences in our DFT code, 2 runs (76 atoms): 275 to 354 s each on 16 vCPUs (AMD EPYC)."]}